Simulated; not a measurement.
{"formula": "CdGeAs2", "space_group": "I-42d", "property": "the elastic constants, and the bulk, shear and Young's moduli", "method": {"name": "small strains, starting from the crystal as relaxed in rev-vdW-DF2", "program": "VASP 6.6.1", "run_in": "rev-vdW-DF2", "as_run": ["VASP strained the relaxed crystal, in rev-vdW-DF2."], "in_general": "The cell is strained slightly along each independent direction, its atoms are relaxed, and the elastic constants are read from the stresses, in the ground state's own method and magnetic order. The moduli are Hill's means for a dense polycrystal at 0 K. They say how a perfect crystal gives at first, and nothing of when it yields or breaks. Our DFT code, VASP or ABINIT gives the forces and stresses, and our own scripts fit the constants to them. Outside our DFT code they also relax the atoms, and they correct VASP's stress for its cutoff."}, "notes": ["VASP strained the relaxed crystal, in rev-vdW-DF2."], "values": {"bulk_modulus_in_GPa": 55, "shear_modulus_in_GPa": 27, "Young's_modulus_in_GPa": 70}, "structure": {"cell": {"a": 6.013, "c": 11.385}, "sites": [["Cd", "4a", 0, 0, 0], ["Ge", "4b", 0, 0, 0.5], ["As", "8d", 0.2759, 0.25, 0.125]], "relaxed_in": "rev-vdW-DF2", "starting_structure": "a calculated one from the Materials Project"}, "notes_on_the_results": {"notes": ["Elastic constants in GPa (atoms relaxed under strains of about 1%, x along a and y in the plane of a and b): C₁₁ = 81.6, C₁₂ = 42.4, C₁₃ = 44.0, C₃₃ = 72.3, C₄₄ = 36.8, C₆₆ = 35.3.", "A polycrystal, by Hill's mean: bulk modulus 55.1 GPa, shear modulus 27.0 GPa, Young's modulus 69.6 GPa, Poisson's ratio 0.29."]}, "run_times": {"this_calculation": ["The learned potential PET-OMat, finite-difference Hessian to precondition DFT's relaxation, 4 runs (8 atoms): 11 to 12 s each on 4 vCPUs (AMD EPYC), summing to 47 s.", "VASP, rev-vdW-DF2 relaxation in a fixed cell for the elastic constants, 4 runs (8 atoms, 11×11×11 k-mesh): from 7.4 min (2 steps) to 24 min (3 steps) on 16 vCPUs, summing to 63 min.", "Together these used 17 vCPU-hours."]}}